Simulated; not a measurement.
{"formula": "Na6H5F", "space_group": "C2/m", "property": "elastic stiffness", "method": {"name": "r²SCAN, from the stresses under strains of about 1% with the atoms relaxed, at 0 K", "program": "dft", "known_error": "In our tests of r²SCAN on semiconductors and insulators without moments, the bulk modulus was typically 6% from the measured one (167 crystals), and the shear modulus 4%, mostly too high (57)."}, "notes": ["The constants are the independent ones, in Voigt's notation, with x along a and y in the plane of a and b.", "The first three moduli are a polycrystal's, as Hill's means of Reuss's and Voigt's bounds, and they give the sound speeds and the Debye temperature. The hydrostatic bulk modulus is a single crystal's, in the limit of zero pressure. The minimum conductivity is Cahill's estimate of what vibrations alone would carry in the same solid fully disordered, at high temperature, and isn't the crystal's.", "An elastically stable crystal can still have unstable vibrations.", "The remaining notes are on the crystal's structure and ground state.", "The gap in r²SCAN is typically 20 to 30% too narrow, by our tests."], "values": {"bulk_modulus_GPa": 28.0, "shear_modulus_GPa": 23.3, "young_modulus_GPa": 54.8, "poisson_ratio": 0.17, "elastically_stable": true, "elastic_constants_GPa": {"C11": 59.7, "C12": 12.5, "C13": 11.5, "C22": 60.0, "C23": 11.5, "C33": 61.2, "C44": 22.4, "C55": 22.5, "C66": 23.7, "C15": 1.6, "C25": -1.5, "C35": 0.0, "C46": -1.6}, "density_g_per_cm3": 1.67, "hydrostatic_bulk_modulus_GPa": 28.0, "bulk_modulus_bounds_GPa": [28.0, 28.0], "shear_modulus_bounds_GPa": [23.3, 23.4], "universal_anisotropy_index": 0.03, "bulk_over_shear_modulus": 1.2, "young_moduli_along_x_y_z_GPa": [55.5, 55.8, 57.5], "linear_compressibilities_along_x_y_z_per_TPa": [12.0, 11.9, 11.9], "longitudinal_sound_speed_km_per_s": 5.95, "transverse_sound_speed_km_per_s": 3.74, "mean_sound_speed_km_per_s": 4.12, "debye_temperature_K": 516, "minimum_lattice_thermal_conductivity_W_per_m_K": 1.3}, "structure": {"cell": {"a": 5.822, "b": 10.082, "c": 5.822, "beta": 109.52}, "sites": [["Na", "4i", 0.2544, 0, 0.7454], ["Na", "8j", 0.2467, 0.336, 0.7485], ["H", "2a", 0, 0, 0], ["H", "4g", 0, 0.3338, 0], ["H", "4h", 0, 0.1668, 0.5], ["F", "2d", 0, 0.5, 0.5]], "relaxed_in": "r²SCAN", "starting_structure": "a calculated one from the Alexandria database"}, "ground_state": {"method": "r²SCAN", "program": "dft", "energy_above_hull_meV_per_atom": 4, "magnetic_order": "none"}, "run_times": {"this_property": ["r²SCAN relaxation in a fixed cell for the elastic constants, 8 runs (12 atoms, 5×5×5 k-mesh, 3 steps): 3 to 20 s each on 16 vCPUs, summing to 74 s."]}}